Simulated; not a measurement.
{"formula": "Ti2W", "space_group": "P-3m1", "property": "optical response and colour of a metal", "method": {"name": "r²SCAN", "program": "dft", "known_error": "In our tests on 21 metals, its reflectance near 633 nm missed the measured one by 4 percentage points in the median, but by 19 to 28 in copper, TiN and AuAl₂, and in an earlier test by 38 in VN."}, "notes": ["The spectrum is that of independent particles, without local fields or spin–orbit coupling. The free electrons' damping isn't calculated, but taken as 0.1 eV. The transitions between bands are smeared by 0.1 eV, and their lifetimes, which would smooth peaks and dips, are left out.", "A reflectance is a flat surface's at normal incidence, and the colour is that of its mirror reflection in daylight. They and ε are means over polarisations. The film is free-standing and has that mean ε, and the sunlight is AM1.5G. The sphere is far smaller than the wavelength, and a value for a range is a mean over photon energy. The dip is the lowest clear local minimum from 390 to 750 nm, and its place is only rough.", "These are the figures of the magnetic order that is given, and can change much with that order. The plasma energy and colour can be far off if the moments are false.", "The lowest plasmon is taken as the first energy at which ε₁ rises through zero with an ε₂ under 2, or under 5 if that zero is sharp. The strongest peak of energy loss can lie far higher. Over 8 eV ε₁ often grazes zero, so the plasmon can be many eV wide, and another zero could have counted. Its energy hasn't been tested against measurement."], "caution": "The crystal's structure or ground state is in some doubt; see the notes after the results.", "structure": {"cell": {"a": 4.478, "c": 2.823}, "sites": [["Ti", "2d", "1/3", "2/3", 0.2995], ["W", "1a", 0, 0, 0]], "relaxed_in": "r²SCAN", "starting_structure": "a calculated one from the Alexandria database"}, "values": {"unscreened_plasma_energy_of_free_electrons_eV": 4.52, "least_unscreened_plasma_energy_over_polarisations_eV": 4.04, "polarisation_of_plasmon_and_onset": "along c", "lowest_plasmon_eV": 9.84, "interband_onset_eV": null, "reflectance_percent": {"450 nm": 45, "550 nm": 48, "633 nm": 54, "650 nm": 56}, "permittivity_at_633_nm": {"ε1": -3.5, "ε2": 15}, "dip_in_reflectance": {"wavelength_nm": 480, "reflectance_percent": 45}, "interband_ε2": {"0.5 eV": 77, "0.75 eV": 73, "1 eV": 56, "1.25 eV": 39, "1.5 eV": 25, "2 eV": 15, "3 eV": 17, "5 eV": 13}, "plasmonic_quality_−ε1/ε2_at_633_nm": 0.23, "colour_CIELAB": {"L*": 75, "a*": 4, "b*": 4, "C*": 5}, "sunlight_absorbed_by_an_opaque_piece_percent": 38, "daylight_through_a_10_nm_film_percent": 29, "width_of_hyperbolic_range_eV": 0.0, "absorption_of_a_small_sphere_in_water_um2_per_um3": {"400 to 700 nm": 15, "700 to 1350 nm": 4.2}, "mean_interband_ε2_from_800_to_2500_nm": 53}, "ground_state": {"method": "r²SCAN", "program": "dft", "energy_above_hull_meV_per_atom": 46, "magnetic_order": "antiferromagnetic"}, "notes_on_the_results": {"notes": ["The free electrons' plasma energy is 4.52 eV (4.0 across c and 5.4 along c). The plasmon is given for light polarised along c, where the crystal conducts best. That polarisation's ε₁ first rises through zero at 2.25 eV, but with an ε₂ of 13 that is too damped to count as a plasmon. The lowest zero that is sharp, or has little loss, is the plasmon at 9.84 eV.", "Up to 8 eV, the mean ε₂ of the transitions between bands has a local peak of 24 at 4.1 eV. For light polarised along c, the ε₂ of the transitions between bands is already over 1 at 0.3 eV, the lowest energy that is looked at, so no onset is given. A clear window, in which it stays under 1 just above the plasmon, is looked for only where the plasmon lies under 5 eV.", "At 633 nm, depending on the polarisation, it reflects 56% across c and 50% along c, a contrast of 6 points.", "The absorption of a small sphere of it in water has no strong, clear peak between 0.5 and 5 eV, but rises to 33 μm² per μm³ by 5 eV. The sphere's plasmon needs ε₁ near −3.5 and a small ε₂.", "From 4.08 eV to 4.18 eV, ε₁ is negative for one polarisation and positive for another. But to count as hyperbolic it has to be larger in size than ε₂ in both, and no such range is 0.05 eV wide. Within that stretch it comes nearest at 4.12 eV, where ε is −1.9 + 26i across c and 1.5 + 21i along c.", "The remaining notes are on the crystal's structure and ground state.", "DFT often gives a metal weak moments that the real one lacks, so this one's may not be real."]}, "run_times": {"this_property": ["r²SCAN single point with independent-particle optics (6 atoms, 2,304 k-points, 60 empty bands, k·p interpolation between the k-points, spin-polarised): 26 min on 4 vCPUs (Intel Xeon 6975P-C)."]}}